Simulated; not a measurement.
{"property": "formation energy and charge levels of a defect in a 2D semiconductor or insulator", "host": "monolayer MoTe₂ (2H)", "formula": "MoTe2", "defect": "an adatom of Mg", "symbol": "Mg_ad", "series": ["Adatoms on monolayer MoTe₂, with what is put in changing", "Monolayers with Mg as an adatom, with the host changing"], "method": "Plane-wave PAW DFT in our DFT code, on a free-standing monolayer that repeats only in its plane, with no symmetry and no vibrations. r²SCAN+rVV10 made 103 rough relaxations in a cell of 36 sites at one k-point, from different sites, remade bonds, random moves and net spins, and from the lowest neutral shapes among 120 relaxations in the learned potential PET-MAD and in another. r²SCAN+rVV10 relaxed the lowest few at each charge in the main cell of 108 sites at Γ, and HSE06, which has no dispersion here, relaxed the lowest few of those, and each charge's shape at the next. r²SCAN+rVV10 also tried HSE06's lowest. rev-vdW-DF2 relaxed only r²SCAN+rVV10's lowest, or failing that HSE06's. Each of these three functionals has its own lattice, which is held. Forces were brought under 0.025 eV/Å. The charges from −2 to +2 were tried. The screened hybrid is a single point on HSE06's structure. It is r²SCAN with a share of exact exchange that follows the sheet's calculated screening, from 5% at short range to 100% at long range. Spin–orbit coupling is only in the values that name it, which are single points with any moment along the normal. Each listed charge's lowest state in the main cell was tested by our DFT code's search for lower electronic states. A charged cell is corrected to a lone defect by our own form of the dielectric-slab correction (after Komsa and others, Phys. Rev. X 4, 031044), with r²SCAN+rVV10's static polarisabilities and the far atoms' potentials.", "lab_check_and_known_error": "This kind missed its lab check for levels, sites and ionisation energies, and passed it for the type of doping. The levels were measured by tunnelling in Mo and W dichalcogenides on substrates, while these sheets are free, and are themselves uncertain by 0.1 to 0.35 eV. With spin–orbit shifts added, HSE06's one-electron levels missed 21 measured depths by 0.30 eV on average (14% of the gap, against a mark of 10%), mostly by being shallower, and ordered 87% of clearly different pairs rightly. Its charge transition levels missed 12 by 0.29 eV (15%), the screened hybrid's by 0.27 (14%), and both ordered only 55% rightly. HSE06 had the measured type of doping in 24 of 26 cases, and the site, shape or spin in 10 of 14, some of them measured on thicker crystals, and two hosts' ionisation energies missed by 3% on average. Before doubtful measurements were set aside those were 25 of 29, 10 of 15 and, for three hosts, 6%. No formation energy was checked against a measurement. In r²SCAN+rVV10, and mostly in Mo and W dichalcogenides, a cell about twice as large moved formation energies and levels by 0.02 eV on average (under 1% of the mean energy or gap), though a shallow carrier's can move by 0.2. In that functional VASP repeated 49 formation energies to 0.02 eV on average (0.7% of their mean size), and 99 levels to under 0.01 eV (0.3% of the gap). In 59 cases from across this kind, a search with three times the starts found an HSE06 state that was over 0.1 eV lower (4% of a typical gap) at 10 of 195 charges, by up to 0.85 eV, though at none in a Mo or W dichalcogenide.", "definitions": "A defect counts as named while its guests stay near their sites and no other atom leaves its own by most of a bond. Other defects of the same atoms, such as swaps, weren't searched in full. Charge transition levels are thermodynamic, between the lowest shapes and spins found at each charge, and include the weakly screened energy of charging a sheet in vacuum. Of the band gaps, only the screened hybrid's and G₀W₀'s have that energy too, so a level just beyond another method's edge (a negative depth) can be inside a free sheet's gap. The screened hybrid's depths can be a few tenths of an eV too large, as its gap is mostly wider than G₀W₀'s and lacks spin–orbit coupling. A substrate or a dielectric would narrow the gap, and make donors and acceptors shallower. A carrier spreads over the cell if its mean weight on the outer half of the atoms is over 60% of that on all. A charge that is only such a carrier isn't counted, and a method that doesn't hold a charge has no value for its levels. A defect that is positive at mid-gap acts as a donor, and one that is negative as an acceptor, while a neutral one may still be a deep trap. There two charges are given where a level lies within 0.1 eV, and a neutral defect's spread carrier counts as given up. The screening length is 2π times the in-plane polarisability. One-electron levels are Kohn–Sham eigenvalues above that method's valence band, aligned by the far atoms with no charge correction. They're among the ten bands on either side of the last filled one, less those that spread over the cell. Without spin or spin–orbit coupling each holds two electrons. HSE06's solid reservoirs have r²SCAN+rVV10's cells, which are scaled to its own minimum unless they hold layers, chains or molecules. In a limit that is rich in one of the host's elements, the monolayer sets the other's, and no further compound is considered. A method in which the monolayer is unstable against its elements has no such limits. Heights count from the bent sheet, and nearest atoms are in Å from the defect's middle, with z along the normal. Moments are Hirshfeld's. A small v is a vacancy.", "notes": ["Mg_ad(0) is counted, in r²SCAN+rVV10 and the runs that start from it, with another shape. There: One Mg lies 2.43 Å beyond the sheet's outer plane of atoms, in line with a site of Mo along the normal, with 3 Te at 3.18 Å.", "Mg_ad(-1) is counted, in r²SCAN+rVV10 and the runs that start from it, with another shape. There: One Mg lies 2.34 Å beyond the sheet's outer plane of atoms, in line with a site of Mo along the normal, with 3 Te at 3.12 and 3.15 (×2) Å.", "Mg_ad(-1) has opposed moments in HSE06, which favours them, so it may be a broken-symmetry stand-in for the true spin state. Its largest moment is 0.8 μB there, and 0.6 in r²SCAN+rVV10.", "In HSE06 the level to the charge +2 lies well inside the valence band, and isn't listed.", "In HSE06 the level to the charge -2 lies well inside the conduction band, and isn't listed.", "In the screened hybrid the charge -1 isn't listed as stable, since it's the lowest only at Fermi levels where the perfect sheet itself traps carriers, or within 0.05 eV of those."], "host_values": {"lattice_constants_Å": {"HSE06": [3.512], "r²SCAN+rVV10": [3.54], "rev-vdW-DF2": [3.538]}, "bonds_in_HSE06_Å": {"Mo–Te": [2.7]}, "band_gap_eV": {"HSE06": 1.57, "screened hybrid": 1.9, "r²SCAN+rVV10": 1.17, "rev-vdW-DF2": 1.11, "r²SCAN+rVV10 with spin–orbit coupling": 1.04, "G₀W₀ from r²SCAN, on HSE06's structure": 1.67}, "valence_band_from_the_vacuum_eV": {"HSE06": -5.22, "screened hybrid": -5.4, "r²SCAN+rVV10": -5.08, "rev-vdW-DF2": -5.08, "r²SCAN+rVV10 with spin–orbit coupling": -4.95}, "static_screening_length_in_r²SCAN+rVV10_Å": 67.6, "carriers_trapped_by_the_perfect_sheet": {"about": "In the same cells and methods, the sheet with no defect was searched for a pair of holes or of electrons that traps itself, from joined atoms and broken bonds, and in HSE06 for a single carrier, from a few distortions. A positive depth means that they are lower trapped than in the band, and a negative one that the state is metastable. No barrier to trapping was calculated, and none of this was checked against a measurement.", "states": [{"carriers": "an electron", "structure_in_HSE06": "No bond is made or broken. The largest moment is 0.78 μB, on Mo.", "transition": "(0/-1)", "below_the_conduction_band_eV": {"HSE06": -0.06, "screened hybrid": 0.02}}, {"carriers": "two electrons", "structure_in_HSE06": "No bond is made or broken. The largest moment is 0.80 μB, on Mo.", "transition": "(0/-2)", "below_the_conduction_band_eV": {"HSE06": -0.33, "screened hybrid": -0.24}}]}, "formation_energy_eV_per_formula_unit": {"HSE06": -1.0, "r²SCAN+rVV10": -0.66, "rev-vdW-DF2": -0.53}}, "formation_energy_when_neutral_eV": {"caution": "Some of these results are doubtful; see the notes after them.", "from hcp Mg": {"HSE06": 1.39, "r²SCAN+rVV10": 1.47, "rev-vdW-DF2": 1.08}, "notes_on_the_results": {"caution": ["At the charge 0, r²SCAN+rVV10 has another shape or spin than HSE06, and rev-vdW-DF2 starts from that."]}}, "energy_released_as_the_free_neutral_atom_joins_the_sheet_eV": {"HSE06": 0.14, "r²SCAN+rVV10": 0.35, "rev-vdW-DF2": 0.3}, "charge_with_the_Fermi_level_at_mid_gap": {"HSE06": "0", "screened hybrid": "+1 or 0", "r²SCAN+rVV10": "+1 or 0", "rev-vdW-DF2": "0"}, "charges_stable_within_the_gap": {"HSE06": [1, 0], "screened hybrid": [1, 0]}, "charge_transition_levels": [{"transition": "(+1/0)", "caution": "Some of these results are doubtful; see the notes after them.", "from_the_vacuum_eV": {"HSE06": -4.61, "screened hybrid": -4.47, "r²SCAN+rVV10": -4.5, "rev-vdW-DF2": -4.85, "r²SCAN+rVV10 with spin–orbit coupling": -4.49}, "above_the_valence_band_eV": {"HSE06": 0.61, "screened hybrid": 0.93, "r²SCAN+rVV10": 0.58, "rev-vdW-DF2": 0.23, "r²SCAN+rVV10 with spin–orbit coupling": 0.46}, "below_the_conduction_band_eV": {"HSE06": 0.96, "screened hybrid": 0.98, "r²SCAN+rVV10": 0.59, "rev-vdW-DF2": 0.88, "r²SCAN+rVV10 with spin–orbit coupling": 0.58}, "notes_on_the_results": {"caution": ["At the charge 0, r²SCAN+rVV10 has another shape or spin than HSE06, and rev-vdW-DF2 starts from that."]}}, {"transition": "(0/-1)", "caution": "Some of these results are doubtful; see the notes after them.", "from_the_vacuum_eV": {"HSE06": -3.6, "screened hybrid": -3.55, "r²SCAN+rVV10": -3.63, "r²SCAN+rVV10 with spin–orbit coupling": -3.61}, "above_the_valence_band_eV": {"HSE06": 1.61, "screened hybrid": 1.85, "r²SCAN+rVV10": 1.45, "r²SCAN+rVV10 with spin–orbit coupling": 1.33}, "below_the_conduction_band_eV": {"HSE06": -0.04, "screened hybrid": 0.05, "r²SCAN+rVV10": -0.27, "r²SCAN+rVV10 with spin–orbit coupling": -0.29}, "notes_on_the_results": {"caution": ["In HSE06 and the screened hybrid the perfect sheet's own level for trapped electrons is deeper than this one or within 0.2 eV of it, so in this step the defect holds them little better, if at all. At the charge 0, r²SCAN+rVV10 has another shape or spin than HSE06, and rev-vdW-DF2 starts from that. At the charge -1, r²SCAN+rVV10 has another shape or spin than HSE06, and rev-vdW-DF2 starts from that. At the charge -1 the carrier is lower when spread over the cell in r²SCAN+rVV10, where a higher state that holds it is counted."]}}], "agreement_of_the_methods": "HSE06, r²SCAN+rVV10 and rev-vdW-DF2 agree on the sign of the formation energy from the elements, and span 0.39 eV, or 27% of the largest. HSE06, screened hybrid, r²SCAN+rVV10 and rev-vdW-DF2 agree on its charge at mid-gap, though a level lies close to there. From the vacuum, the 4 functionals' (+1/0) levels span 0.38 eV, or 24% of HSE06's gap. From the vacuum, the 3 functionals' (0/-1) levels span 0.08 eV, or 5% of HSE06's gap.", "states": [{"charge": 1, "method": "HSE06", "net_spin_μB": 1, "structure": "One Mg lies 2.10 Å beyond the sheet's outer plane of atoms, in line with a site of Mo along the normal, with 3 Te at 2.96 Å.", "largest_moments_μB": ["Mg 0.64", "Mo -0.09"], "Bader_charges_e": ["Mg +0.99"], "one_electron_levels_in_the_gap_eV": {"HSE06": ["0.11: up, filled, 53% on Mg, 26% on Te, 21% on Mo", "1.15: down, empty, 37% on Mo, 35% on Mg, 28% on Te"], "r²SCAN+rVV10 with spin–orbit coupling": ["0.84: empty"]}, "charge_correction_eV": 0.74, "nearest_atoms": ["Mg 0.00 0.00 3.91", "Te 0.00 2.07 1.80", "Te 1.79 -1.04 1.80", "Te -1.79 -1.04 1.80", "Mo 0.00 0.00 0.05"], "next_states_found": [{"higher_by_eV": {"HSE06": 0.09}, "net_spin_μB": 1, "structure": "One Mg lies 2.20 Å beyond the sheet's outer plane of atoms, in a hollow, with 3 Te at 3.02 Å."}]}, {"charge": 0, "method": "HSE06", "net_spin_μB": 0, "structure": "One Mg lies 2.80 Å beyond the sheet's outer plane of atoms, in line with a site of Mo along the normal, with 3 Te at 3.46 Å.", "Bader_charges_e": ["Mg +0.30"], "one_electron_levels_in_the_gap_eV": {"HSE06": ["0.54: filled, 65% on Mg, 20% on Te, 16% on Mo"], "r²SCAN+rVV10 with spin–orbit coupling": ["0.52 (×2): filled"]}, "nearest_atoms": ["Mg 0.00 0.00 4.61", "Te 0.00 2.05 1.82", "Te -1.77 -1.03 1.82", "Te 1.78 -1.03 1.82", "Mo 0.00 0.00 0.05"], "next_states_found": [{"higher_by_eV": {"HSE06": 0.03}, "net_spin_μB": 0, "structure": "One Mg lies 3.00 Å beyond the sheet's outer plane of atoms, in a hollow, with 3 Te at 3.63 Å."}, {"higher_by_eV": {"HSE06": 0.35}, "net_spin_μB": 2, "structure": "One Mg lies 2.02 Å beyond the sheet's outer plane of atoms, in line with a site of Mo along the normal, with 3 Te at 2.89, 2.92 and 2.99 Å. Its moments are opposed (a broken-symmetry state), so this isn't a true gap between multiplets."}]}, {"charge": -1, "method": "HSE06", "net_spin_μB": 1, "structure": "One Mg lies 2.66 Å beyond the sheet's outer plane of atoms, in line with a site of Mo along the normal, with 3 Te at 3.34 and 3.40 (×2) Å.", "largest_moments_μB": ["Mo 0.79", "Mo 0.79", "Mo -0.51", "Mo -0.11", "Mo -0.10", "Mo -0.08", "Mo -0.08"], "Bader_charges_e": ["Mg +0.29"], "one_electron_levels_in_the_gap_eV": {"HSE06": ["0.55: up, filled, 63% on Mg, 21% on Te, 17% on Mo", "0.68: up, filled, 71% on Mo, 29% on Te", "0.19: down, filled, 70% on Mo, 30% on Te", "0.56: down, filled, 63% on Mg, 21% on Te, 17% on Mo"], "r²SCAN+rVV10 with spin–orbit coupling": ["0.09: filled", "0.53 (×2): filled", "0.79: filled"]}, "charge_correction_eV": 0.69, "nearest_atoms": ["Mg 0.00 0.00 4.47", "Te 1.68 -0.97 1.75", "Te -1.90 -0.96 1.82", "Te -0.12 2.13 1.82", "Mo -0.15 0.09 0.06"], "next_states_found": [{"higher_by_eV": {"HSE06": 0.2}, "net_spin_μB": 3, "structure": "One Mg lies 1.93 Å beyond the sheet's outer plane of atoms, in line with a site of Mo along the normal, with 3 Te at 2.84, 2.90 and 2.98 Å. Its moments are opposed (a broken-symmetry state), so this isn't a true gap between multiplets."}]}], "lowest_neutral_shapes_of_the_search": [{"method": "r²SCAN+rVV10, roughly, in the small cell", "above_the_lowest_eV": 0.0, "net_spin_μB": 0, "structure": "One Mg lies 2.51 Å beyond the sheet's outer plane of atoms, in line with a site of Mo along the normal, with 3 Te at 3.25 Å."}, {"method": "r²SCAN+rVV10, roughly, in the small cell", "above_the_lowest_eV": 0.05, "net_spin_μB": 0, "structure": "One Mg lies 2.67 Å beyond the sheet's outer plane of atoms, in a hollow, with 3 Te at 3.34 and 3.40 (×2) Å."}, {"method": "r²SCAN+rVV10, roughly, in the small cell", "above_the_lowest_eV": 0.32, "net_spin_μB": 2, "structure": "One Mg lies 2.00 Å beyond the sheet's outer plane of atoms, in line with a site of Mo along the normal, with 3 Te at 2.88, 2.92 and 2.96 Å."}, {"method": "r²SCAN+rVV10, roughly, in the small cell", "above_the_lowest_eV": 0.38, "net_spin_μB": 2, "structure": "One Mg lies 2.09 Å beyond the sheet's outer plane of atoms, in a hollow, with 3 Te at 2.91, 2.98 and 3.03 Å."}], "run_times": ["r²SCAN+rVV10 single point in our DFT code (36 atoms): 14 s on 4 vCPUs (AMD EPYC).", "r²SCAN+rVV10 rough relaxations of the search, up to eight in turn, in our DFT code, 21 runs (37 atoms): 88 to 6,420 s each on 4 vCPUs (AMD EPYC, Intel Xeon).", "relaxations with a learned potential, and not DFT (37 atoms): 6 s on one shared H100.", "relaxations with the learned potential PET-MAD, and not DFT (37 atoms): 58 s on 16 vCPUs (Intel Xeon).", "r²SCAN+rVV10 single point in our DFT code, 7 runs (108 to 109 atoms): 43 to 478 s each on 16 vCPUs (AMD EPYC, Intel Xeon).", "r²SCAN+rVV10 relaxation in our DFT code, 19 runs (109 atoms): 72 to 701 s each on 16 vCPUs (AMD EPYC, AMD EPYC 9755, Intel Xeon).", "HSE06 single point in our DFT code (108 atoms): 14 s on one H100.", "HSE06 relaxation in our DFT code, 23 runs (109 atoms): 14 to 65 s each on one H100.", "HSE06 search for a lower electronic state in our DFT code, 7 runs (109 atoms): 50 to 73 s each on one H100.", "r²SCAN+rVV10 search for a lower electronic state in our DFT code, 7 runs (109 atoms): 341 to 1,877 s each on 16 vCPUs (AMD EPYC, Intel Xeon).", "screened hybrid single point in our DFT code (108 atoms): 31 s on one H200.", "screened hybrid single point with a search for a lower electronic state in our DFT code, 5 runs (109 atoms): 52 to 178 s each on one H100.", "rev-vdW-DF2 single point in our DFT code (108 atoms): 26 s on 16 vCPUs (AMD EPYC).", "rev-vdW-DF2 relaxation with a search for a lower electronic state in our DFT code, 5 runs (109 atoms): 59 to 738 s each on 16 vCPUs (AMD EPYC, Intel Xeon).", "r²SCAN+rVV10 spin–orbit single point in our DFT code (108 atoms): 15 s on one H200.", "r²SCAN+rVV10 spin–orbit single point with a search for a lower electronic state in our DFT code, 5 runs (109 atoms): 25 to 79 s each on one H100."]}